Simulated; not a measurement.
{"material": "amorphous Si₅₀Ba₃₃Ti₁₇ oxide", "family": "silicate glasses and oxynitrides", "design": {"base": "Si", "second": "Ba", "second_percent": 33, "third": "Ti", "third_percent": 17, "fourth": null, "fourth_percent": 0, "nitrogen": 0}, "nominal_atomic_percent": {"Ba": 12.36, "O": 62.55, "Si": 18.73, "Ti": 6.37}, "method": "One cell of this glass, which learned potentials quenched from the melt and DFT then relaxed. One cell's values scatter about the glass's. Springs kept the hot anions from pairing. So fast a quench leaves more disorder than a real glass has, and the composition may really crystallise or unmix. VASP then calculated the cells in r²SCAN+rVV10 at one k-point, without spin. A cell counts as relaxed if no force is over 0.15 eV/Å. A learned potential proposes how the ions follow a strain or a field, and directions in which it slides are pinned. That can leave one cell's modulus a fifth too high. The moduli are Voigt's averages, an upper bound. Neighbours are counted within 1.32 times the cation's usual distance to its three nearest anions, and their means are over the cations. The mean bond length averages each kind of bond's median. The formation energy is from the elements' crystals and molecules, whose runs had their own cutoff and k-meshes, with no correction. The electrons' responses are plain r²SCAN's. The spectrum is of independent electrons on a finer mesh, with the empty bands raised by HSE06's shift. Tauc's line is fitted where α is 30,000 to 200,000 per cm, and no gap is given where it ends well below the cells' lowest transitions. The index is at 633 nm, from ε∞ in a finite field, with that spectrum's dispersion.", "check_against_measurements": {"summary": "Against measurements on dense films and bulk glasses of oxides and oxynitrides, this method's mean error, and its root-mean-square error in a change, were: density 1% low and 5% (45 cases); Young's modulus 18% low and 21% (29 cases); index 1% high and 3% (34 cases); dielectric constant κ 3% low and 37% (76 cases); Tauc gap 13% low and 23% (31 cases, and 1 with no value). Over amorphous materials of all sorts, they were 1% high and 2% for 50 bond lengths, and 1% high and 13% for 53 coordination numbers. No formation energy or thermal conductivity was compared.", "properties": {"density": {"bar": "met", "least_change_taken_as_resolved": "12%"}, "Young's modulus": {"bar": "missed, with an error in a change of 21% (23% among films), against a bar of 11% and 64% for predicting no change", "least_change_taken_as_resolved": "26%"}, "refractive index": {"bar": "missed, with an error in a change of 4.1% among films, against a bar of 3.5% and 19% for predicting no change", "least_change_taken_as_resolved": "7%"}, "dielectric constant κ": {"bar": "missed, with an error in a change of 37% (45% among films), against a bar of 15% and 90% for predicting no change", "least_change_taken_as_resolved": "57%"}, "Tauc gap": {"bar": "missed, with an error in a change of 23%, against a bar of 9% and 39% for predicting no change", "least_change_taken_as_resolved": "26%"}, "mean bond length": {"bar": "missed, with an error in a change of 2.7% among films, against a bar of 2% and 22% for predicting no change", "least_change_taken_as_resolved": "4%"}, "mean coordination number": {"bar": "missed, with an error in a change of 13% (15% among films), against a bar of 10% and 69% for predicting no change", "least_change_taken_as_resolved": "17%"}}}, "atoms_in_the_cell": {"Ba": 12, "O": 62, "Si": 19, "Ti": 6}, "density_g_per_cm3": 3.844, "youngs_modulus_gpa": 60.268, "mean_coordination": 5.459, "mean_bond_length_angstrom": 2.238, "formation_energy_ev_per_atom": -3.178, "static_dielectric_constant": 9.218, "refractive_index": 1.729, "tauc_gap_ev": 4.413, "bulk_modulus_gpa": 48.439, "shear_modulus_gpa": 23.312, "electronic_dielectric_constant": 2.921, "hse06_gap_between_levels_at_gamma_ev": 4.313, "failures": [], "structure_from_the_learned_potential": {"cubic_cell_side_angstrom": 11.464, "positions_angstrom": {"Ba": [[9.357, 5.933, 5.948], [11.019, 1.879, 6.511], [7.597, 1.048, 7.783], [3.399, 4.841, 1.052], [3.317, 10.769, 4.948], [6.055, 4.959, 9.007], [2.391, 8.705, 0.784], [2.526, 1.47, 10.253], [9.002, 2.314, 3.06], [10.237, 6.6, 1.468], [1.62, 7.11, 5.026], [6.278, 8.672, 6.662]], "O": [[7.555, 6.26, 0.579], [3.686, 4.152, 7.714], [5.054, 7.021, 1.897], [8.803, 9.361, 0.164], [1.306, 9.01, 8.715], [1.019, 10.904, 3.3], [4.07, 8.813, 8.962], [9.492, 2.758, 9.129], [10.678, 2.187, 0.188], [5.358, 11.049, 6.904], [0.717, 1.741, 2.228], [8.647, 8.585, 5.958], [5.577, 6.281, 6.898], [11.098, 5.866, 3.897], [1.734, 5.426, 9.169], [5.232, 9.134, 0.111], [6.396, 2.392, 3.983], [6.893, 7.963, 9.912], [7.821, 10.613, 4.519], [1.464, 2.536, 8.104], [9.953, 9.035, 8.8], [1.641, 3.256, 0.259], [11.371, 7.476, 7.038], [8.807, 0.503, 11.337], [10.172, 10.827, 1.937], [1.791, 4.42, 5.863], [2.978, 8.671, 6.549], [1.202, 6.256, 0.25], [10.931, 3.24, 4.463], [3.964, 3.331, 3.299], [3.142, 0.859, 2.909], [5.416, 1.668, 1.25], [3.429, 2.55, 5.543], [5.829, 2.945, 6.617], [4.898, 11.269, 9.587], [9.428, 11.205, 6.448], [1.927, 11.233, 0.786], [4.158, 1.641, 7.991], [2.881, 10.887, 7.922], [3.595, 8.646, 3.37], [1.809, 4.379, 3.456], [8.288, 2.854, 5.746], [5.482, 11.456, 3.607], [6.288, 9.054, 2.997], [11.042, 4.368, 7.612], [4.876, 6.356, 10.836], [6.594, 4.837, 5.01], [5.55, 7.214, 4.523], [10.822, 4.805, 10.234], [7.602, 11.069, 1.961], [4.499, 3.143, 10.694], [6.186, 4.059, 0.973], [11.304, 7.232, 9.796], [8.256, 4.83, 2.717], [10.385, 9.802, 4.369], [8.683, 5.211, 8.492], [11.166, 4.073, 1.995], [7.023, 2.325, 10.515], [8.663, 3.799, 0.428], [0.199, 8.606, 2.327], [3.924, 5.275, 4.916], [7.317, 10.271, 9.205]], "Si": [[9.989, 4.372, 8.861], [9.121, 10.014, 5.412], [11.336, 8.165, 8.461], [5.795, 2.72, 0.042], [0.154, 4.376, 3.584], [0.363, 2.865, 1.085], [1.738, 0.48, 2.199], [4.208, 2.868, 6.944], [7.629, 4.768, 1.269], [0.634, 5.869, 10.259], [4.39, 0.057, 8.066], [6.779, 10.571, 3.278], [5.367, 5.837, 5.392], [2.76, 9.218, 8.019], [5.049, 8.007, 3.18], [2.954, 3.94, 4.619], [8.862, 10.794, 0.96], [6.809, 3.245, 5.292], [11.154, 9.975, 2.957]], "Ti": [[5.529, 9.521, 9.901], [9.007, 2.324, 10.877], [5.982, 7.276, 0.247], [4.857, 1.78, 2.966], [8.443, 9.053, 9.83], [1.665, 4.219, 7.725]]}}, "structure_relaxed_by_dft": {"cubic_cell_side_angstrom": 11.434, "positions_angstrom": {"Ba": [[9.327, 5.929, 5.932], [10.918, 1.923, 6.55], [7.54, 1.061, 7.791], [3.41, 4.828, 1.064], [3.311, 10.737, 4.933], [6.023, 4.921, 9.005], [2.397, 8.668, 0.756], [2.484, 1.475, 10.207], [9.011, 2.244, 3.063], [10.194, 6.59, 1.465], [1.607, 7.128, 5.003], [6.27, 8.625, 6.731]], "O": [[7.539, 6.208, 0.556], [3.678, 4.163, 7.677], [5.075, 6.975, 1.908], [8.761, 9.285, 0.182], [1.279, 9.014, 8.7], [1.022, 10.891, 3.29], [4.032, 8.81, 9.005], [9.471, 2.779, 9.088], [10.672, 2.167, 0.14], [5.362, 11.014, 6.92], [0.714, 1.74, 2.196], [8.602, 8.565, 5.914], [5.578, 6.243, 6.899], [11.064, 5.847, 3.884], [1.75, 5.437, 9.165], [5.244, 9.11, 0.157], [6.417, 2.379, 3.949], [6.845, 7.932, 9.871], [7.835, 10.629, 4.466], [1.467, 2.56, 8.067], [9.904, 9.006, 8.773], [1.641, 3.279, 0.241], [11.34, 7.446, 7.025], [8.825, 0.444, 11.238], [10.145, 10.786, 1.924], [1.777, 4.43, 5.835], [2.993, 8.641, 6.556], [1.205, 6.24, 0.287], [10.909, 3.207, 4.44], [3.985, 3.331, 3.294], [3.137, 0.878, 2.889], [5.409, 1.607, 1.227], [3.398, 2.534, 5.52], [5.803, 2.94, 6.566], [4.866, 11.264, 9.601], [9.371, 11.186, 6.46], [1.927, 11.194, 0.766], [4.156, 1.654, 7.979], [2.865, 10.873, 7.91], [3.585, 8.627, 3.335], [1.799, 4.346, 3.43], [8.284, 2.88, 5.748], [5.467, 11.426, 3.597], [6.295, 9.031, 2.979], [11.016, 4.402, 7.612], [4.843, 6.334, 10.817], [6.579, 4.836, 4.972], [5.532, 7.227, 4.54], [10.804, 4.797, 10.236], [7.572, 11.055, 1.914], [4.483, 3.107, 10.637], [6.166, 4.01, 0.944], [11.279, 7.223, 9.796], [8.227, 4.776, 2.711], [10.378, 9.808, 4.379], [8.659, 5.257, 8.512], [11.116, 4.058, 1.974], [7.01, 2.271, 10.468], [8.648, 3.751, 0.415], [0.216, 8.573, 2.34], [3.914, 5.272, 4.895], [7.286, 10.252, 9.226]], "Si": [[9.959, 4.397, 8.861], [9.088, 10.006, 5.399], [11.298, 8.143, 8.449], [5.771, 2.663, 0.021], [0.145, 4.357, 3.563], [0.359, 2.868, 1.057], [1.739, 0.481, 2.178], [4.187, 2.866, 6.915], [7.607, 4.717, 1.257], [0.647, 5.861, 10.259], [4.375, 0.068, 8.066], [6.772, 10.555, 3.248], [5.355, 5.832, 5.381], [2.746, 9.201, 8.022], [5.051, 7.989, 3.172], [2.947, 3.934, 4.594], [8.842, 10.744, 0.936], [6.806, 3.247, 5.258], [11.134, 9.949, 2.955]], "Ti": [[5.511, 9.524, 9.92], [8.991, 2.285, 10.828], [5.972, 7.242, 0.246], [4.858, 1.765, 2.949], [8.405, 9.004, 9.811], [1.663, 4.25, 7.699]]}}, "run_times": ["melt and quench on the learned potential PET-MAD-S 1.6 (with VASP's single points, to correct its pressure), 6 runs (99 to 101 atoms): 5,799 to 6,661 s each on 4 vCPUs (AMD EPYC, Intel Xeon).", "r²SCAN+rVV10 relaxation in VASP, 6 runs (99 to 101 atoms): 380 to 3,489 s each on 16 vCPUs (AMD EPYC, Intel Xeon).", "r²SCAN response to a field in VASP, 4 runs (99 to 101 atoms): 896 to 2,699 s each on 16 vCPUs (AMD EPYC, Intel Xeon).", "r²SCAN response to a field in VASP (again, by damped steps, as the Born charges had missed their sum rule) (99 atoms): 2,533 s on 16 vCPUs (AMD EPYC).", "r²SCAN+rVV10 force constants in VASP, 4 runs (99 to 101 atoms): 518 to 901 s each on 16 vCPUs (AMD EPYC, Intel Xeon).", "r²SCAN+rVV10 elastic constants in VASP, 6 runs (99 to 101 atoms): 1,002 to 1,809 s each on 16 vCPUs (AMD EPYC).", "HSE06 levels in VASP, 4 runs (99 to 101 atoms): 192 to 333 s each on 16 vCPUs (AMD EPYC, Intel Xeon).", "r²SCAN optical spectrum in VASP, 4 runs (99 to 101 atoms): 847 to 978 s each on 16 vCPUs (AMD EPYC, Intel Xeon)."]}